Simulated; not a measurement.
{"formula": "Rb2Li2ZrO4", "space_group": "C2/m", "property": "refractive index and optical absorption", "method": {"name": "r²SCAN by independent particles, moved to HSE06's gap, without excitons, local fields, phonons or spin–orbit coupling", "program": "dft", "known_error": "In our tests on 54 crystals with direct gaps over 1.2 eV, it missed the refractive index measured below the gap by 3% on average, while Abbe numbers were about a quarter too high, and absorption near the edge was often only half the measured."}, "notes": ["Coordinates of k are in the reciprocal axes of the conventional cell.", "The remaining notes are on the crystal's structure and ground state.", "The gap in r²SCAN is typically 20 to 30% too narrow, by our tests."], "structure": {"cell": {"a": 12.209, "b": 3.336, "c": 6.493, "beta": 109.39}, "sites": [["Rb", "4i", 0.1418, 0, 0.5661], ["Li", "4i", 0.3187, 0, 0.0171], ["Zr", "2a", 0, 0, 0], ["O", "4i", 0.1828, 0, 0.1246], ["O", "4i", 0.483, 0, 0.2006]], "relaxed_in": "r²SCAN", "starting_structure": "a calculated one from the Alexandria database"}, "values": {"refractive_index_at_long_wavelengths": 1.82, "electronic_permittivity": 3.3, "refractive_index_at_589_nm": 1.85, "refractive_index_at_589_nm_by_polarisation": {"along c": 1.8, "along b": 1.86, "perpendicular to the bc plane": 1.87}, "birefringence_at_long_wavelengths": 0.063, "birefringence_at_589_nm": 0.068, "abbe_number": 41, "onset_of_direct_absorption_at_1_per_μm_eV": 5.47, "onset_above_band_gap_eV": 0.37, "onset_of_direct_absorption_at_10_per_μm_eV": 6.2, "direct_absorption_at_589_nm_per_μm": 0, "efficiency_of_an_ideal_solar_cell_0.5_μm_thick_by_direct_absorption_percent": 0.0}, "ground_state": {"method": "r²SCAN", "program": "dft", "energy_above_hull_meV_per_atom": 18, "magnetic_order": "none"}, "notes_on_the_results": {"notes": ["Every transition is moved up by 1.02 eV, which makes the least direct gap 5.28 eV, as in HSE06. The band gap in HSE06 is 5.10 eV, and without phonons nothing is absorbed between the two.", "The transition across r²SCAN's least direct gap, at the zone-boundary point k = (1, 0, 0), is forbidden or nearly so: its Kane energy 2|p|²/m is under 0.01 eV. The first transition at that point whose mean Kane energy is 1 eV or more lies 0.93 eV higher.", "Some polarisation reaches 1 per μm at 5.42 eV, and at 6.19 eV all of them do, a spread of 0.77 eV. The first polarisation lies along b and the last perpendicular to the bc plane, 90° apart.", "Up to 12 eV, the mean ε₂, smoothed by 0.1 eV, has peaks of 3.9 at 7.4 eV, 4.2 at 9.6 eV and 3.5 at 11.3 eV.", "The onsets share the error of HSE06's gap. In our tests on crystals other than halides to which it gave 4 to 6 eV, HSE06 missed 14 measured band gaps by 0.4 eV on average, nearly always too narrow, and 28 edges of absorption by as much, either way."]}, "run_times": {"this_property": ["HSE06 single point with band energies (9 atoms, 48 k-points, bands at 3 k-points): 11 s on 16 vCPUs (Intel Xeon).", "r²SCAN single point with independent-particle optics (9 atoms, 144 k-points, 63 bands, k·p interpolation between the k-points): 40 s on 4 vCPUs (Intel Xeon).", "r²SCAN single point with independent-particle optics (9 atoms, 144 k-points, 1 k-point for the optics, 22 empty bands): 18 s on 4 vCPUs (Intel Xeon).", "Together these used 6.8 vCPU-minutes."]}}